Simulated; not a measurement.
{"formula": "Ca2Fe2O5", "space_group": "Pnma", "property": "the elastic constants, and the bulk, shear and Young's moduli", "method": {"name": "small strains, starting from the crystal as relaxed in r²SCAN+D4", "program": "our DFT code", "run_in": "r²SCAN+D4", "as_run": ["Our DFT code strained the relaxed crystal, in r²SCAN+D4."], "in_general": "The cell is strained slightly along each independent direction, its atoms are relaxed, and the elastic constants are read from the stresses, in the ground state's own method and magnetic order. The moduli are Hill's means for a dense polycrystal at 0 K. They say how a perfect crystal gives at first, and nothing of when it yields or breaks. Our DFT code, VASP or ABINIT gives the forces and stresses, and our own scripts fit the constants to them. Outside our DFT code they also relax the atoms, and they correct VASP's stress for its cutoff."}, "notes": ["Our DFT code strained the relaxed crystal, in r²SCAN+D4."], "structure": {"cell": {"a": 5.415, "b": 14.651, "c": 5.56}, "sites": [["Ca", "8d", 0.027, 0.1086, 0.4794], ["Fe", "4a", 0, 0, 0], ["Fe", "4c", 0.0538, 0.25, 0.9365], ["O", "4c", 0.3987, 0.25, 0.8712], ["O", "8d", 0.0281, 0.6405, 0.9242], ["O", "8d", 0.2297, 0.5177, 0.27]], "relaxed_in": "r²SCAN+D4", "starting_structure": "a measured one from the Crystallography Open Database"}, "values": {"bulk_modulus_in_GPa": 140, "shear_modulus_in_GPa": 59, "Young's_modulus_in_GPa": 155}, "notes_on_the_results": {"notes": ["Elastic constants in GPa (atoms relaxed under strains of about 1%, x along a and y in the plane of a and b): C₁₁ = 211, C₁₂ = 96.6, C₁₃ = 98.3, C₂₂ = 208, C₂₃ = 111, C₃₃ = 227, C₄₄ = 67.6, C₅₅ = 50.8, C₆₆ = 64.5.", "A polycrystal, by Hill's mean: bulk modulus 140 GPa, shear modulus 58.9 GPa, Young's modulus 155 GPa, Poisson's ratio 0.32.", "A scan of these strained cells with the program dftd4 found no sharp step in D4."]}, "run_times": {"this_calculation": ["Our DFT code, r²SCAN+D4 relaxation in a fixed cell for the elastic constants, 7 runs (36 atoms, 50 k-points, spin-polarised): from 96 s (1 step) to 5.8 min (6 steps) on 16 vCPUs, summing to 27 min.", "dftd4, D4 dispersion coefficients under strain (36 atoms): 1 s on 4 vCPUs (Intel Xeon).", "Together these used 7.2 vCPU-hours."]}}